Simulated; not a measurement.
{"formula": "TmNiGa2", "space_group": "Cmcm", "property": "optical response and colour of a metal", "method": {"name": "r²SCAN", "program": "our DFT code", "known_error": "In our tests on 21 metals, its reflectance near 633 nm missed the measured one by 4 percentage points in the median, but by 19 to 28 in copper, TiN and AuAl₂, and in an earlier test by 38 in VN."}, "notes": ["The spectrum is that of independent particles, without local fields or spin–orbit coupling. The free electrons' damping isn't calculated, but taken as 0.1 eV. The transitions between bands are smeared by 0.1 eV, and their lifetimes, which would smooth peaks and dips, are left out.", "A reflectance is a flat surface's at normal incidence, and the colour is that of its mirror reflection in daylight. They and ε are means over polarisations. The film is free-standing and has that mean ε, and the sunlight is AM1.5G. The sphere is far smaller than the wavelength, and a value for a range is a mean over photon energy.", "The 4f electrons of Tm are held in the core, so every transition from or to them is missing.", "The lowest plasmon is taken as the first energy at which ε₁ rises through zero with an ε₂ under 2, or under 5 if that zero is sharp. The strongest peak of energy loss can lie far higher. Over 8 eV ε₁ often grazes zero, so the plasmon can be many eV wide, and another zero could have counted. Its energy hasn't been tested against measurement.", "The remaining notes are on the crystal's structure and ground state.", "Tm is calculated as trivalent, with its 4f electrons held in the core, so their moment and levels are left out. Its PAW file is pslibrary's, regenerated with an added f projector that was set by agreement with VASP."], "caution": "The crystal's structure or ground state is in some doubt; see the notes after the results.", "structure": {"cell": {"a": 4.073, "b": 9.854, "c": 6.556}, "sites": [["Tm", "4c", 0, 0.0734, 0.25], ["Ni", "4c", 0, 0.7908, 0.25], ["Ga", "8f", 0, 0.3575, 0.0536]], "relaxed_in": "r²SCAN", "starting_structure": "a calculated one from the Materials Project"}, "values": {"unscreened_plasma_energy_of_free_electrons_eV": 4.14, "least_unscreened_plasma_energy_over_polarisations_eV": 3.4, "polarisation_of_plasmon_and_onset": "along a", "lowest_plasmon_eV": 14.74, "interband_onset_eV": null, "reflectance_percent": {"450 nm": 48, "550 nm": 54, "633 nm": 59, "650 nm": 60}, "permittivity_at_633_nm": {"ε1": -3.0, "ε2": 25}, "interband_ε2": {"0.5 eV": 45, "0.75 eV": 28, "1 eV": 19, "1.25 eV": 23, "1.5 eV": 26, "2 eV": 23, "3 eV": 12, "5 eV": 9.4}, "plasmonic_quality_−ε1/ε2_at_633_nm": 0.12, "colour_CIELAB": {"L*": 78, "a*": 3, "b*": 7, "C*": 8}, "sunlight_absorbed_by_an_opaque_piece_percent": 44, "daylight_through_a_10_nm_film_percent": 25, "width_of_hyperbolic_range_eV": 0.0, "absorption_of_a_small_sphere_in_water_um2_per_um3": {"400 to 700 nm": 16, "700 to 1350 nm": 5.2}, "mean_interband_ε2_from_800_to_2500_nm": 26}, "ground_state": {"method": "r²SCAN", "program": "our DFT code", "energy_above_hull_meV_per_atom": 0, "magnetic_order_without_4f_moments": "none"}, "notes_on_the_results": {"notes": ["The free electrons' plasma energy is 4.14 eV (4.9 along a, 3.9 along b and 3.4 along c). The plasmon is given for light polarised along a, where the crystal conducts best. That polarisation's ε₁ first rises through zero at 1.27 eV, but with an ε₂ of 10 that is too damped to count as a plasmon. The lowest zero that is sharp, or has little loss, is the plasmon at 14.74 eV.", "Up to 8 eV, the mean ε₂ of the transitions between bands has a local peak of 27 at 1.7 eV. For light polarised along a, the ε₂ of the transitions between bands is already over 1 at 0.3 eV, the lowest energy that is looked at, so no onset is given. A clear window, in which it stays under 1 just above the plasmon, is looked for only where the plasmon lies under 5 eV.", "At 633 nm, by axis, ε is 0.54 + 26i along a, −4.3 + 30i along b and −5.1 + 18i along c. Depending on the polarisation, it reflects 58% along a, 63% along b and 58% along c, a contrast of 5 points.", "The absorption of a small sphere of it in water has no strong, clear peak between 0.5 and 5 eV, but rises to 57 μm² per μm³ by 5 eV. The sphere's plasmon needs ε₁ near −3.5 and a small ε₂.", "From 3.39 eV to 4.70 eV, ε₁ is negative for one polarisation and positive for another, and that is the widest of several such stretches. But to count as hyperbolic it has to be larger in size than ε₂ in both, and no such range is 0.05 eV wide. Within that stretch it comes nearest at 4.48 eV, where ε is 3.7 + 12i along a, −2.4 + 9.0i along b and −3.8 + 9.0i along c.", "The remaining notes are on the crystal's structure and ground state.", "Learned potentials relaxed some other structures of this formula and put them higher, and DFT didn't calculate them, so one may still be lower."]}, "run_times": {"this_property": ["Our DFT code, r²SCAN single point with independent-particle optics (8 atoms, 540 k-points, 60 empty bands): 21 min on 4 vCPUs (AMD EPYC)."]}}